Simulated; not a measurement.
{"formula": "Mo3Mn3N", "space_group": "Fd-3m", "property": "magnetocrystalline anisotropy and orbital moments", "method": {"name": "r²SCAN with spin–orbit coupling, by second variation with a local stand-in for r²SCAN's exchange–correlation kernel in the spins' response", "program": "dft", "known_error": "We haven't tested its orbital moments against measurements."}, "notes": ["Orbital moments are means over a site's atoms, within atomic spheres, in second variation, and positive where parallel to the atom's spin.", "The finest k-mesh has 125 points, with 195 empty bands and a smearing of 0.1 eV.", "The remaining notes are on the crystal's structure and ground state.", "r²SCAN can give a metal moments that are too large, or that the real one lacks, and can choose the wrong order.", "r²SCAN's large moments on Mn made several metals' volumes over 5% too large in our tests."], "structure": {"origin_choice": 2, "cell": {"a": 11.274}, "sites": [["Mo", "48f", 0.4358, 0.125, 0.125], ["Mn", "16c", 0, 0, 0], ["Mn", "32e", 0.209, 0.209, 0.209], ["N", "16d", 0.5, 0.5, 0.5]], "relaxed_in": "r²SCAN", "starting_structure": "a calculated one from the Alexandria database"}, "values": {"anisotropy_constant_MJ_per_m3": null, "spin_magnetisation_T": 0.32, "orbital_moments_μB": {"spins along a": {"Mn1": 0.01, "Mn2": 0.012}}}, "ground_state": {"method": "r²SCAN", "program": "dft", "energy_above_hull_meV_per_atom": 34, "magnetic_order": "ferrimagnetic"}, "notes_on_the_results": {"notes": ["In the calculated order, spins are opposed in all of the Mn1–Mn2 pairs at 2.45 Å and in none of the Mn2–Mn2 pairs at 2.68 Å. An element's sites are numbered as they come in the structure. The real crystal's pattern can be another.", "Spin–orbit coupling is added to the collinear state by second variation. In r²SCAN the spin moments within atomic spheres are Mo −0.19, Mn1 −2.92, Mn2 3.09 μB.", "The crystal and its order are cubic, so to second order in the coupling no direction is favoured. The fourth-order constant that is left isn't calculated. In a metal it is usually some hundredths of a MJ/m³, but can be much more where an atom has a large orbital moment."]}, "run_times": {"this_property": ["r²SCAN single point with force-theorem magnetic anisotropy (28 atoms, 5×5×5 k-mesh, spin-polarised): 1.7 min on 16 vCPUs (Intel Xeon)."]}}